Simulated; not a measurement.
{"formula": "CeRuAl", "space_group": "Pnma", "property": "orbital make-up of the electronic states", "method": {"name": "r²SCAN, with Löwdin's projections of the states", "program": "our DFT code", "known_error": "In our tests on 61 crystals, our DFT code and VASP agreed within 0.05 eV on a centre and 1 point on a share nine times in ten, but another choice of orbitals often changes a share by 10 to 60% of itself, and typically moves a centre by 0.1 eV, or by 0.3 for an early metal's d and 0.7 for a metal's p."}, "notes": ["Our DFT code projects the states on free atoms' orbitals, made orthogonal by Löwdin's method, and our own script averages over energy, so counts and shares are approximate.", "A shell's centre is the mean energy of the middle 80% of its filled states, over all its element's atoms, and its marks are the means around their 10% and 90% points. Its count includes its share of the bonds, so a formally empty shell has one too.", "Energies are from the Fermi level, and states are counted down to −12 eV, or −17 for Ce 5d and Al 3p. A shell may have gaps between its marks, so its centre is a mean and needn't be a level. Weight in a distant band can pull a mark far out, and the centre too.", "Densities of states are of both spins, and are converged to about 5%, except beside narrow peaks and in dips. Those at the Fermi level are averaged over about 0.1 eV, so beside a steep edge they take in its tail.", "The rest of the states lies in shells that aren't named, such as most elements' outer s, or in no orbital, as between the atoms. Most metals' empty p shells aren't projected on, so their neighbours' counts and shares take in part of that weight.", "The d shell of Ce is wide enough to take in part of the neighbours' states, so its weight in the filled states and at the Fermi level can be too high.", "These states are calculated without spin–orbit coupling, which would split Ce 4f.", "The remaining notes are on the crystal's structure and ground state.", "r²SCAN leaves the 4f electron of trivalent Ce at the Fermi level, which can make an insulator a metal. A partly filled 4f shell has several states in r²SCAN, and a calculation can end in one that is up to 0.1 eV per atom above the lowest."], "structure": {"cell": {"a": 7.457, "b": 4.014, "c": 15.554}, "sites": [["Ce", "4c", 0.0553, 0.25, 0.2177], ["Ce", "4c", 0.1744, 0.25, 0.4383], ["Ru", "4c", 0.2275, 0.25, 0.0696], ["Ru", "4c", 0.2716, 0.25, 0.828], ["Al", "4c", 0.1305, 0.25, 0.6537], ["Al", "4c", 0.4978, 0.25, 0.5619]], "relaxed_in": "r²SCAN", "starting_structure": "a calculated one from the Materials Project"}, "values": {"filled_shells": {"Ce 5d": {"electrons_per_atom": 2.5, "centre_eV": -2.59, "lower_mark_eV": -5.1, "upper_mark_eV": -0.6}, "Ce 4f": {"electrons_per_atom": 1.1, "centre_eV": -1.16, "lower_mark_eV": -2.7, "upper_mark_eV": -0.1}, "Ru 4d": {"electrons_per_atom": 7.4, "centre_eV": -2.36, "lower_mark_eV": -3.9, "upper_mark_eV": -1.3}, "Al 3p": {"electrons_per_atom": 1.8, "centre_eV": -2.66, "lower_mark_eV": -5.1, "upper_mark_eV": -0.6}}, "states_at_the_fermi_level_per_eV_per_atom": 0.88, "mean_states_per_eV_per_atom_in_ranges_from_the_fermi_level": {"−1.5 to 0 eV": 0.67, "−0.3 to 0 eV": 0.58, "0 to 0.3 eV": 1.49, "0 to 1.5 eV": 3.35}, "shares_at_the_fermi_level_percent": {"Ce 4f": 48, "Ce 5d": 19, "Al 3p": 13, "Ru 4d": 13, "the rest": 7}, "states_at_the_fermi_level_per_eV_per_atom_of_its_element": {"Ce 5d": 0.5, "Ce 4f": 1.27, "Ru 4d": 0.33, "Al 3p": 0.36}}, "ground_state": {"method": "r²SCAN", "program": "our DFT code", "energy_above_hull_meV_per_atom": 43, "magnetic_order": "none"}, "notes_on_the_results": {"notes": ["Within 1.5 eV of the Fermi level the density of states, per eV and atom and averaged over about 0.1 eV, is highest (7.72) at +0.60 eV. It stays above half of that from +0.33 to +0.88 eV. Within 1.5 eV of the Fermi level it is lowest (0.48) at −0.25 eV.", "The remaining notes are on the crystal's structure and ground state.", "The crystal lies 43 meV per atom above another structure of this formula, one built by analogy with a form of CePtAl, in space group Pnma too but with its atoms arranged differently."]}, "run_times": {"this_property": ["Our DFT code, r²SCAN single point with density of states (24 atoms, 135 k-points, 720-point k-mesh for the density of states): 2.5 min on 16 vCPUs (AMD EPYC)."]}}